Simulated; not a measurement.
{"formula": "Mn2V2O7", "space_group": "P-1", "property": "Bader charges", "method": {"name": "r²SCAN+U (U = 1.7 eV on Mn and 1 eV on V), with Bader's analysis of the density", "program": "our DFT code", "known_error": "In our tests on over 100 crystals, our DFT code's and VASP's mean charges of an element differed by 0.01 e in the median, and by about 0.3 e at most, in perchlorates, where our DFT code's match a calculation with all the electrons."}, "notes": ["Sites are numbered by element in the order of the structure's list, and are given only where an element's atoms differ by 0.05 e or more.", "A Bader charge is not an oxidation state: in a salt it's usually smaller, and in an alloy it also counts how the atoms share the space.", "Our own script averages the atoms' charges, and gives any maximum of the density on a bond between two like atoms of a non-metal or metalloid to those atoms.", "The remaining notes are on the crystal's structure and ground state.", "In our tests on oxides of divalent Mn or Ni, the gap in r²SCAN with a U was mostly too narrow, by up to 1.8 eV.", "r²SCAN+U can choose the wrong magnetic order, or give one to a crystal that really has none."], "caution": "The crystal's structure or ground state is in some doubt; see the notes after the results.", "structure": {"cell": {"a": 6.876, "b": 7.95, "c": 10.893, "alpha": 86.99, "beta": 71.82, "gamma": 83.56}, "sites": [["Mn", "2i", 0.0826, 0.1377, 0.0796], ["Mn", "2i", 0.1032, 0.1142, 0.5839], ["Mn", "2i", 0.4037, 0.4064, 0.4052], ["Mn", "2i", 0.4153, 0.4075, 0.9013], ["V", "2i", 0.0552, 0.5997, 0.149], ["V", "2i", 0.0744, 0.7134, 0.6379], ["V", "2i", 0.4318, 0.8326, 0.3686], ["V", "2i", 0.4342, 0.8479, 0.8709], ["O", "2i", 0.0053, 0.3913, 0.2052], ["O", "2i", 0.0274, 0.72, 0.2732], ["O", "2i", 0.0592, 0.9039, 0.7141], ["O", "2i", 0.1198, 0.33, 0.9304], ["O", "2i", 0.1217, 0.3062, 0.4228], ["O", "2i", 0.181, 0.8902, 0.465], ["O", "2i", 0.1883, 0.9136, 0.963], ["O", "2i", 0.3008, 0.591, 0.5617], ["O", "2i", 0.3077, 0.5816, 0.0536], ["O", "2i", 0.3961, 0.1812, 0.0433], ["O", "2i", 0.4025, 0.1815, 0.5429], ["O", "2i", 0.4464, 0.6706, 0.7883], ["O", "2i", 0.4535, 0.647, 0.2935], ["O", "2i", 0.4888, 0.9893, 0.2482]], "relaxed_in": "r²SCAN+U (U = 1.7 eV on Mn and 1 eV on V)", "starting_structure": "a calculated one from the Materials Project"}, "values": {"mean_charges_e": {"Mn": 1.64, "V": 2.3, "O": -1.13}, "charges_of_unlike_sites_e": {"O1": -1.12, "O2": -1.03, "O3": -1.14, "O4": -1.17, "O5": -1.11, "O6": -1.19, "O7": -1.14, "O8": -1.15, "O9": -1.16, "O10": -1.12, "O11": -1.12, "O12": -1.1, "O13": -1.11, "O14": -1.08}, "mean_basin_volumes_Å3": {"Mn": 10.3, "V": 7.3, "O": 15.0}}, "ground_state": {"method": "r²SCAN+U", "program": "our DFT code", "energy_above_hull_meV_per_atom": 0, "magnetic_order": "ferromagnetic", "kind_of_order_is_decided_in_this_method": false}, "notes_on_the_results": {"notes": ["The remaining notes are on the crystal's structure and ground state.", "The magnetic order is undecided, since the lowest states are too close to rank with confidence.", "The gap depends on the order: in r²SCAN+U and on the same k-points, another state, with opposed spins and no net moment, has a gap that is 0.23 eV wider."]}, "run_times": {"this_property": ["Our DFT code, r²SCAN+U single point with Bader charges (44 atoms, 90 k-points, spin-polarised): 6.3 min on 16 vCPUs (Intel Xeon)."]}}